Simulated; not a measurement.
{"formula": "Hg3Se2Br2", "space_group": "C2/m", "property": "an insulator's quasiparticle gap, as photoemission measures it", "method": {"name": "a repeat of G₀W₀, starting from the crystal as relaxed in r²SCAN+rVV10", "program": "VASP 6.6.1", "settings": {"start": "r²SCAN"}, "as_run": ["VASP couldn't repeat G₀W₀ from r²SCAN. Its runs for the basis gave no result. GW on this cell needed more memory than we give it."], "the_first_calculation_in_general": "One step of many-body perturbation theory corrects a starting functional's band edges for screened exchange and correlation. Excitons, phonons and spin–orbit coupling, which usually lower absorption edges, are left out. Started from r²SCAN it averaged 0.1 eV above 24 simple solids' measured gaps, and started from HSE06 0.3, scattering by 0.2. From r²SCAN, shallow filled d levels left gaps too narrow, by 1.4 eV in CuCl and 0.5 in ZnO, probably partly because our basis is incomplete. Our DFT code calculates the quasiparticle levels. Our own scripts extrapolate them in plane waves and k-points, interpolate the corrections onto the crystal's denser bands, and for heavy atoms may estimate spin–orbit coupling from its effect in r²SCAN."}, "values": {}, "structure": {"cell": {"a": 17.515, "b": 9.339, "c": 9.889, "beta": 90.53}, "sites": [["Hg", "4e", 0.25, 0.25, 0], ["Hg", "4g", 0, 0.2382, 0], ["Hg", "4i", 0.2262, 0, 0.2842], ["Hg", "4i", 0.4723, 0, 0.7263], ["Hg", "8j", 0.1231, 0.224, 0.7044], ["Se", "8j", 0.0202, 0.232, 0.2535], ["Se", "8j", 0.2334, 0.268, 0.2538], ["Br", "4i", 0.1173, 0, 0.5057], ["Br", "4i", 0.1272, 0, 0.9764], ["Br", "4i", 0.3762, 0, 0.4718], ["Br", "4i", 0.3768, 0, 0.0259]], "relaxed_in": "r²SCAN+rVV10", "starting_structure": "a measured one from the Crystallography Open Database"}, "notes_on_the_results": {"notes": ["VASP couldn't repeat G₀W₀ from r²SCAN. Its runs for the basis gave no result. GW on this cell needed more memory than we give it.", "On its main run's k-points VASP gives 2.65 eV and our DFT code 2.61. VASP's figure is set aside, since the two codes' PAW files differ in so small a basis."]}, "run_times": {"this_calculation": ["VASP, G₀W₀@r²SCAN quasiparticle energies with their ground state (28 atoms, 1 k-point, 2,160 bands, 100 eV screening cutoff): 34 min on 60 vCPUs (Intel Xeon).", "VASP, G₀W₀@r²SCAN quasiparticle energies with their ground state, out of memory (28 atoms, 1 k-point, 165 eV screening cutoff): 6.5 min on 60 vCPUs (AMD EPYC).", "Together these used 40 vCPU-hours."]}}